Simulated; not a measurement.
{"formula": "TcO2", "space_group": "P2_1/c", "property": "magnetic ordering temperature, exchange couplings and magnons", "method": {"name": "r²SCAN linear response, with a classical Monte Carlo", "program": "The DFT code and UppASD 6.0.2"}, "notes": ["These values belong to the calculated collinear order, which may well not be the real one, and another order would have others.", "The spins are turned slightly, with all the electrons free to relax, and the energy is mapped on E = −Σ J e·e over pairs of unit vectors, so a positive J favours parallel spins.", "The model leaves out anisotropy, which can hold a collinear order against a small gain.", "The Curie–Weiss temperature is much rougher than an ordering temperature, and can have the wrong sign where couplings compete.", "A coupling's neighbours are the number of such pairs that an atom of its first site has, on average.", "With the same couplings, quantum spins S would have mean-field and Curie–Weiss temperatures (S + 1)/S times as large as these classical ones.", "The remaining notes are on the crystal's structure and ground state.", "r²SCAN can choose the wrong magnetic order, or give one to a crystal that really has none."], "caution": "Some of these results are doubtful; see the notes after them.", "values": {"neel_temperature_K": null, "mean_field_temperature_K": null, "curie_weiss_temperature_K": -1260, "model_keeps_the_order": false, "magnon_bandwidth_meV": null, "mean_spins_with_what_they_induce_μB": {"Tc": 1.93}, "chief_couplings": [{"pair": "Tc–Tc", "distance_Å": 2.62, "neighbours": 1, "spins": "opposed", "J_meV": -100.1}, {"pair": "Tc–Tc", "distance_Å": 3.09, "neighbours": 1, "spins": "parallel", "J_meV": -29.0}, {"pair": "Tc–Tc", "distance_Å": 3.61, "neighbours": 2, "spins": "opposed", "J_meV": -20.2}, {"pair": "Tc–Tc", "distance_Å": 3.66, "neighbours": 2, "spins": "opposed", "J_meV": -24.5}, {"pair": "Tc–Tc", "distance_Å": 3.68, "neighbours": 2, "spins": "parallel", "J_meV": -17.3}, {"pair": "Tc–Tc", "distance_Å": 3.71, "neighbours": 2, "spins": "opposed", "J_meV": -29.5}]}, "structure": {"cell": {"a": 5.508, "b": 4.804, "c": 5.533, "beta": 117.84}, "sites": [["Tc", "4e", 0.2375, 0.0079, 0.2208], ["O", "4e", 0.1139, 0.7015, 0.3791], ["O", "4e", 0.3938, 0.1839, 0.5944]], "relaxed_in": "r²SCAN", "starting_structure": "a calculated one from the Materials Project"}, "ground_state": {"method": "r²SCAN", "program": "dft", "energy_above_hull_meV_per_atom": 0, "magnetic_order": "antiferromagnetic"}, "notes_on_the_results": {"notes": ["The state that began with all its spins parallel has moments of quite other sizes, and lies 119 meV per spin above this order in r²SCAN, which is far less than in the model. So its spins don't follow the model, and none of these values can be relied on.", "In this calculation it is an insulator, with a gap of 0.51 eV. That is judged on a k-mesh, between whose points so narrow a gap may close.", "All of one atom's couplings add up to: Tc +189 meV. In such a sum each counts as positive where it favours this order. The model fades them out between 7 and 14 Å, and each sum is of the faded ones, though the chief couplings are given whole. In the model, parallel spins lie 258 meV per spin above this order, with the structure held.", "Cooled in UppASD, the model ends in a spiral or canted state, 1.8 meV per spin below this order. That gain is 1.9% of the cooled state's energy. In that state the Tc–Tc pairs at 3.09 Å that are parallel in this order have a mean cosine of +0.49, and the Tc–Tc pairs at 3.68 Å that are parallel in this order have a mean cosine of +0.49.", "In a classical Monte Carlo (UppASD) the cooled state orders at 361 K, against 745 K in mean field. Since that state isn't the collinear order that was calculated, neither of its temperatures is given as a value. Couplings from small turns may not hold so far from the calculated order, so they suggest only that turning some spins would lower it.", "The response is on a k-mesh of 108 points, with a smearing of 0.05 eV.", "The remaining notes are on the crystal's structure and ground state.", "Without a U, the gap in r²SCAN of a compound with moments on an open d shell can be several times too narrow."]}, "run_times": {"this_property": ["r²SCAN single point (24 atoms, 60 k-points, spin-polarised, light settings): 8 s on 16 vCPUs (AMD EPYC).", "r²SCAN single point with exchange couplings (24 atoms, 108 k-points, spin-polarised): 3.0 min on 16 vCPUs (Intel Xeon).", "UppASD, classical Heisenberg Monte Carlo temperature scan with the model's ground state (8 spins and 1,396 couplings per cell, supercells of some thousands of spins): 9.9 min on 2 vCPUs (AMD EPYC).", "Together these used 70 vCPU-minutes."]}}